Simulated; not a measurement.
{"formula": "Sr3Au8In3", "space_group": "C2/m", "property": "Mössbauer parameters", "of": {"nucleus": "197Au"}, "method": {"name": "r²SCAN", "program": "dft", "known_error": "Those of linear gold(I) were 11 to 38% too small, and those of square-planar gold(III) up to 1.9 mm/s off, most of all where the measured one is near zero."}, "notes": ["Spin–orbit coupling is left out, which can move the gradients at and beside Au and In. In our tests it moved some heavy elements' by next to nothing, and Bi's in Bi₂Se₃ by over half.", "The line was fitted to shifts from −1.47 to +2.45 mm/s, so one outside that range may be further off."], "structure": {"cell": {"a": 17.148, "b": 4.577, "c": 9.786, "beta": 120.28}, "sites": [["Sr", "2a", 0, 0, 0], ["Sr", "4i", 0.301, 0, 0.3546], ["Au", "4i", 0.112, 0, 0.3737], ["Au", "4i", 0.1319, 0, 0.8235], ["Au", "4i", 0.3567, 0, 0.7505], ["Au", "4i", 0.4881, 0, 0.2963], ["In", "2c", 0, 0, 0.5], ["In", "4i", 0.32, 0, 0.9888]], "relaxed_in": "r²SCAN", "starting_structure": "a guess, made by putting other elements into another crystal's structure, and relaxing or resizing it with learned potentials"}, "values": {"sites": {"Au1": {"isomer_shift_mm_per_s": null, "quadrupole_splitting_mm_per_s": 2.96, "Vzz_1e21_V_per_m2": 27.0, "asymmetry": 0.44, "Vzz_axis": "at 84° to its shortest bond (to In)"}, "Au2": {"isomer_shift_mm_per_s": null, "quadrupole_splitting_mm_per_s": 2.12, "Vzz_1e21_V_per_m2": 19.7, "asymmetry": 0.29, "Vzz_axis": "at 60° to its shortest bond (to In)"}, "Au3": {"isomer_shift_mm_per_s": null, "quadrupole_splitting_mm_per_s": 3.42, "Vzz_1e21_V_per_m2": 31.3, "asymmetry": 0.41, "Vzz_axis": "at 81° to its shortest bond (to In)"}, "Au4": {"isomer_shift_mm_per_s": null, "quadrupole_splitting_mm_per_s": 1.8, "Vzz_1e21_V_per_m2": 16.9, "asymmetry": 0.16, "Vzz_axis": "at 85° to its shortest bond (to Au)"}}}, "ground_state": {"method": "r²SCAN", "program": "dft", "energy_above_hull_meV_per_atom": 2, "magnetic_order": "none"}, "notes_on_the_results": {"notes": ["The parameters are for atoms at rest. Velocities are for the γ ray of 77.3 keV. The splitting has the sign of eQVzz, for the ground level's tabulated quadrupole moment Q of +547 mb (Stone, IAEA, INDC(NDS)-0833, 2021). A site's number counts its element's sites in the structure's order.", "At Au1 the isomer shift comes out as +4.50 mm/s.", "At Au2 the isomer shift comes out as +3.80 mm/s.", "At Au3 the isomer shift comes out as +4.32 mm/s.", "At Au4 the isomer shift comes out as +1.95 mm/s.", "By Löwdin's projections in the DFT code, Au1's d orbitals hold 9.70 electrons, and dxy + dx²−y² − (dxz + dyz)/2 − dz² is −0.03, with z along the axis of Vzz; Au2's d orbitals hold 9.66 electrons, and dxy + dx²−y² − (dxz + dyz)/2 − dz² is −0.05, with z along the axis of Vzz; Au3's d orbitals hold 9.70 electrons, and dxy + dx²−y² − (dxz + dyz)/2 − dz² is −0.03, with z along the axis of Vzz. These counts move charge from anions to cations, so they compare only between sites with like neighbours, and to about 0.03 electron. A positive imbalance makes Vzz more positive, but uneven p orbitals, which aren't counted, often outweigh it.", "The isomer shift is against a source in Pt, from the density at the nucleus by a straight line that is fitted to the measured shifts of 12 sites. It misses those by nearly a fifth of their range, so the shift isn't given as a value."]}, "run_times": {"this_property": ["r²SCAN single point with electric field gradients (14 atoms, 675 k-points): 86 s on 16 vCPUs (Intel Xeon).", "r²SCAN single point with electric field gradients on a coarser k-mesh as a check (14 atoms, 288 k-points): 91 s on 4 vCPUs (Intel Xeon).", "r²SCAN single point (14 atoms, 288 k-points): 23 s on 16 vCPUs (AMD EPYC).", "Together these used 35 vCPU-minutes."]}}